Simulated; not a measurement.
{"formula": "BaMgIr", "space_group": "P4/nmm", "property": "Mössbauer parameters", "of": {"nucleus": "193Ir"}, "method": {"name": "r²SCAN", "program": "dft", "known_error": "These runs use's own PAW data, which differ from the ground state's."}, "notes": ["Spin–orbit coupling is left out, which can move the gradients at and beside Ir. In our tests it moved some heavy elements' by next to nothing, and Bi's in Bi₂Se₃ by over half."], "values": {"sites": {"Ir": {"isomer_shift_mm_per_s": 1.78, "quadrupole_splitting_mm_per_s": -1.1, "Vzz_1e21_V_per_m2": -7.14, "asymmetry": 0, "Vzz_axis": "along c"}}}, "structure": {"origin_choice": 2, "cell": {"a": 4.304, "c": 8.21}, "sites": [["Ba", "2c", 0.25, 0.25, 0.3356], ["Mg", "2a", 0.75, 0.25, 0], ["Ir", "2c", 0.25, 0.25, 0.7973]], "relaxed_in": "r²SCAN", "starting_structure": "a calculated one from the Alexandria database"}, "ground_state": {"method": "r²SCAN", "program": "dft", "energy_above_hull_meV_per_atom": 61, "magnetic_order": "none"}, "notes_on_the_results": {"notes": ["The parameters are for atoms at rest. Velocities are for the γ ray of 73 keV. The splitting has the sign of eQVzz, for the ground level's tabulated quadrupole moment Q of +751 mb (Stone, IAEA, INDC(NDS)-0833, 2021).", "By Löwdin's projections in the DFT code, Ir's d orbitals hold 8.59 electrons, and dxy + dx²−y² − (dxz + dyz)/2 − dz² is 0.00, with z along the axis of Vzz. These counts move charge from anions to cations, so they compare only between sites with like neighbours, and to about 0.03 electron. A positive imbalance makes Vzz more positive, but uneven p orbitals, which aren't counted, often outweigh it.", "The isomer shift is against Ir metal, from the density at the nucleus by a straight line that is fitted to the measured shifts of 7 sites. So few sites make the known error itself unsure, and five of them are complex ions, which we calculated in salts of our own choice."]}, "run_times": {"this_property": ["r²SCAN single point with electric field gradients (6 atoms, 2,560 k-points): 1.7 min on 4 vCPUs (Intel Xeon).", "r²SCAN single point with electric field gradients on a coarser k-mesh as a check (6 atoms, 1,210 k-points): 21 s on 4 vCPUs (Intel Xeon).", "r²SCAN single point (6 atoms, 576 k-points): 15 s on 4 vCPUs (Intel Xeon).", "Together these used 9.1 vCPU-minutes."]}}